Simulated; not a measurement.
{"step": "Ru(cymene)(chd)* → Ru(cyclo[C(C(CH3)2)CHCHC(CH3)CHCH])(chd)* + H*", "covered_by": "cymene*, 1 in the cell, or 0.6 a nm²", "abbreviations": {"cymene": "p-cymene, C10H14", "chd": "1,3-cyclohexadiene, C6H8"}, "face": "Ru(0001)", "about": "Part of a network of reactions for the thermal atomic layer deposition of Ru on itself. The slab was cut from the crystal at rev-vdW-DF2's lattice (a = 2.711, c = 4.276 Å), and is 6.4 Å thick, with its lowest 50% of atoms held. In rev-vdW-DF2's tests of this slab with Cl, CO and an adatom, a finer k-mesh than the energies' moved an energy of adsorption by up to 0.01 eV (0.5%), a wider cell (where the site was the same) by 0.01 eV (0.6%), and more held layers by 0.07 eV (3.3%), where the percentages are of those energies' mean size.", "method": "Plane-wave PAW DFT in our DFT code. rev-vdW-DF2 made the structures and vibrations, from starts that learned potentials proposed, and r²SCAN+rVV10, optB88-vdW and RPBE are single points on those structures. optB88-vdW is close kin to rev-vdW-DF2, so their agreement shows little. RPBE has no dispersion, so it binds large fragments too weakly, to the slab and to each other. A star marks what is adsorbed. Energies are electronic, with no zero-point energy unless they say so. PET-MAD ran with D3 dispersion. The slab is Ru100, with its lowest 50 atoms held, in a cell of 1.59 nm² by 27.5 Å, with a dipole correction. Its k-mesh is 2×2 shifted for structures and 3×3 shifted for energies, which are extrapolated from a Gaussian smearing of 0.2 eV. Each energy had a search for lower electronic states. rev-vdW-DF2's also tested for a magnet, and the other methods have spin only where it found one. In a bond or a structure the slab's atoms are marked (s) and the layer's (l), and z is from the slab's highest atom under the layer alone. Atoms count as bonded within 1.22 times the sum of their covalent radii plus 0.1 Å, and hollows of different stacking aren't told apart. Wavenumbers are with the slab held still, so by the reduced mass the stretch of a bond to one of its atoms is too low, by up to about half where that atom is much the lighter. The layer is held still too, so the stretch of a heavy atom's bond to one of its light atoms can be several times too low. The layer's copies are spectators, and whatever the equation names is added to them. Every structure has that same count, which stay whole on the slab but are arranged anew, and its energy is taken against the layer alone, as its own search arranged it, which needn't be the lowest way. What is added can squeeze the spectators into the rest of a small cell, which can cost more than on a wide face at this coverage. Only a metal atom that is added, bare or in a complex, may bond to spectators, and not if one of its ligands is their like. Any other bond to one counts as another species, and so as another step. Whether such a layer would form, or last at a process's temperature, isn't tested here. Each reactant and product is at its lowest found, in a cell of its own with the whole layer. But Ru(cymene)(chd)* was sought by landing the free molecule, so a lower form may lie behind a barrier. A path may pass through such a form, and the values still count from the given one.", "the_layer_alone_in_rev-vdW-DF2": {"copies_by_their_bonds": {"C to 1 Ru (×5); H to 1 Ru": 1}}, "search": "The learned potential PET-MAD began 18 scans and 40 guesses with the bonds half made, tried tops in 64 further arrangements of the spectators, and refined the lowest. DFT tried 3 of its lowest paths, and a lower one may exist. Moves between sites, of the spectators too, are taken to be faster than the step.", "known_errors": ["Against 15 barriers of small molecules on Ru, Rh, Ir and NiAl, derived from measurements (three are those of functionals that match molecular beams, one of them RPBE), the mean absolute error was 0.41 eV (46% of the mean size) in rev-vdW-DF2, 0.50 (55%) in r²SCAN+rVV10, 0.35 (39%) in optB88-vdW and 0.16 (18%) in RPBE. On average rev-vdW-DF2 put the 7 from the gas 0.56 eV (77%) too low, the 5 splittings on the surface 0.29 eV (31%) too low and the 3 recombinations 0.28 eV (22%) too high. In rev-vdW-DF2, 29 differences between them of over 0.2 eV (0.87 on average) were 58% off, and 86% had the right sign. So rev-vdW-DF2 missed our pass mark (0.2 eV and 25%, with differences under 50% off and 85% right in sign). RPBE met it. Trends between faces are barely tested. No measured case had a halogen, a precursor or a large ligand, or was on Mo or a silicide.", "In all 26 whole reactions that were checked against tabulated enthalpies (of metal halides, carbonyls and RuO₄), all four methods put the way from the gaseous precursor to the film too far uphill, by a mean 1.6 to 1.9 eV a molecule (47% to 57% of the mean size). Their spread doesn't show this error, and how it's shared among the steps is unknown.", "That check is of clean faces. Among spectators only two values were checked, water's binding among O on Ru and CO's barrier to burning among O on Rh (with 0.44 of a layer, against the measured 0.5), and the mean absolute error was 0.18 eV (20% of the mean size) in rev-vdW-DF2, 0.33 (37%) in r²SCAN+rVV10, 0.18 (21%) in optB88-vdW and 0.27 (30%) in RPBE. These are too few for a pass.", "A lower arrangement may exist. A fragment that is no step's reactant has seldom had such a start.", "Of 161 random states and tops on covered faces, a search twice as long from another seed found one lower by over 0.1 eV for 29 (18%), by 1.12 eV at most, and only a higher one for 25. It found one for 1 of the 2 that had none.", "In 14 random cases with no spin in the narrower cells, VASP's r²SCAN+rVV10 gave the saddles' heights over their two ends within 0.008 eV of this program's on average (1.0% of their mean size), and 0.04 eV at worst."], "outcome": "The top is a saddle that was converged on DFT's forces, with a negative curvature along its mode. DFT relaxations from its two sides gave the structures before and after it. Those could stop at 0.05 eV/Å, so either may be a shelf and no true minimum.", "top_above_the_reactants_eV": {"covered": {"rev-vdW-DF2": 0.26, "r²SCAN+rVV10": 0.25, "optB88-vdW": 0.34, "RPBE": 0.44, "range": "0.19 eV, 59% of their mean size (0.09 eV without RPBE)"}, "clean": {"rev-vdW-DF2": 0.25, "r²SCAN+rVV10": 0.25, "optB88-vdW": 0.34, "RPBE": 0.44}}, "top_above_the_free_molecule_eV": {"covered": {"rev-vdW-DF2": -1.24, "r²SCAN+rVV10": -1.69, "optB88-vdW": -1.18, "RPBE": 2.02, "range": "3.71 eV, 242% of their mean size (0.51 eV without RPBE)", "signs": "differ, but only by RPBE's"}, "clean": {"rev-vdW-DF2": -1.58, "r²SCAN+rVV10": -2.09, "optB88-vdW": -1.42, "RPBE": 1.48}}, "rise_of_the_top_from_the_clean_face_eV": {"rev-vdW-DF2": 0.35, "r²SCAN+rVV10": 0.4, "optB88-vdW": 0.25, "RPBE": 0.55, "range": "0.30 eV, 77% of their mean size (0.15 eV without RPBE)", "signs": "agree"}, "rates": {"about": "By transition-state theory, at kT/h over the highest in free energy of the top and the two sides, with no tunnelling, diffusion or count of equivalent paths. Where two fragments meet, a constant is per site, and is to be multiplied by both coverages. The adsorbate's atoms vibrate harmonically on a rigid slab, with imaginary modes and those under 50 cm⁻¹ raised to that, which understates the entropy of what is loosely bound. They leave out the layer's own vibrations and the entropy of its arrangements. The products apart have no energy here, so no rise to them is counted.", "°C": [200, 300, 400], "forward": {"rev-vdW-DF2_zero_point_change_to_the_top_eV": -0.13, "rev-vdW-DF2_prefactor_over_the_top_at_300_°C_per_s": "5.2e+12", "log10_rate_constant_per_s": {"rev-vdW-DF2": [11.3, 11.6, 11.8], "r²SCAN+rVV10": [11.3, 11.6, 11.9], "optB88-vdW": [10.4, 10.9, 11.2], "RPBE": [9.4, 10.0, 10.5], "range": [1.9, 1.6, 1.4], "range_without_RPBE": [0.9, 0.7, 0.7]}}, "from_the_gas": {"about": "Of an ideal gas that is trapped at every collision, and then either leaves or takes this step, on 15 sites a nm². It assumes a free way to where the path begins, which may be a ready hole in the layer, so the real chance may be orders of magnitude lower.", "collisions_per_site_and_s_at_10_Pa": [4500.0, 4100.0, 3800.0], "log10_chance_per_collision_if_the_way_in_is_free": {"rev-vdW-DF2": [0.0, 0.0, 0.0], "r²SCAN+rVV10": [0.0, 0.0, 0.0], "optB88-vdW": [0.0, 0.0, 0.0], "RPBE": [-25.5, -22.0, -19.5], "range": [25.5, 22.0, 19.5], "range_without_RPBE": [0.0, 0.0, 0.0]}}}, "in_rev-vdW-DF2": {"apart": {"Ru(cymene)(chd)*": "C to 1 Ru (×3); H to 1 Ru", "H*": "H to 3 Ru"}, "along_the_path": {"before": {"eV_against_the_top_on_the_structures_mesh": -0.27, "parting_C12–H13_Å": 1.15, "bonded": "C to 1 Ru (×3); H to 1 Ru"}, "top": {"eV_against_the_top_on_the_structures_mesh": 0.0, "parting_C12–H13_Å": 1.47, "bonded": "C to 1 Ru (×4); H to 1 Ru"}, "after": {"eV_against_the_top_on_the_structures_mesh": -0.6, "parting_C12–H13_Å": 2.36, "bonded": "C to 1 Ru (×4); H to 3 Ru"}}, "at_the_top": {"bonds_to_the_slab_Å": {"C6–Ru(s)": [2.29], "C9–Ru(s)": [2.23], "C12–Ru(s)": [2.42], "H13–Ru(s)": [1.69], "C22–Ru(s)": [2.23]}, "own_bonds_Å": {"Ru1–C6": 2.3, "C2–C6": 1.52, "Ru1–C7": 2.28, "C6–C7": 1.46, "Ru1–C9": 2.31, "C7–C9": 1.46, "Ru1–C11": 2.27, "C9–C11": 1.47, "C11–C12": 1.49, "C12–C14": 1.53, "C12–C18": 1.53, "Ru1–C22": 2.3, "C11–C22": 1.47, "Ru1–C24": 2.28, "C6–C24": 1.46, "C22–C24": 1.46, "Ru1–C26": 2.13, "Ru1–C28": 2.13, "C26–C28": 1.43, "Ru1–C30": 2.15, "C28–C30": 1.44, "C30–C32": 1.52, "C32–C35": 1.54, "Ru1–C38": 2.15, "C26–C38": 1.44, "C35–C38": 1.52}, "bader_charge_e": -0.36, "bader_charges_e": {"Ru1": 0.61, "C2": 0.02, "C6": -0.14, "C7": -0.15, "C9": -0.18, "C11": -0.08, "C12": -0.05, "C14": 0.02, "C18": 0.02, "C22": -0.18, "C24": -0.15, "C26": -0.11, "C28": -0.11, "C30": -0.1, "C32": 0.06, "C35": 0.06, "C38": -0.1}, "work_function_eV": {"the_layer_alone": 4.25, "with_it": 3.65}, "wavenumbers_cm-1": "832i 33 43 48 56 76 88 100 137 152 154 158 189 208 211 229 235 240 255 278 280 313 351 365 377 386 417 420 433 456 462 475 515 537 559 563 583 611 638 716 759 778 782 808 828 838 839 843 856 860 879 910 922 927 934 981 984 994 1002 1006 1027 1029 1046 1060 1088 1092 1120 1128 1132 1157 1216 1218 1220 1235 1258 1272 1294 1305 1333 1335 1338 1352 1374 1379 1382 1391 1405 1408 1413 1414 1422 1424 1433 1441 1452 1817 2852 2884 2894 2894 2908 2911 2933 2952 2956 2959 2974 2993 2997 3004 3007 3009 3010 3055 3069 3086 3087", "to_the_nearest_spectators_Å": ["H16–H(l) 2.45"], "structure_Å": "Ru1 0.00 0.00 3.98; C2 2.54 -1.50 2.78; H3 3.46 -0.99 2.43; H4 2.56 -1.54 3.88; H5 2.57 -2.54 2.39; C6 1.31 -0.78 2.25; C7 0.01 -1.44 2.21; H8 -0.02 -2.52 2.40; C9 -1.26 -0.72 2.19; H10 -2.14 -1.27 2.49; C11 -1.29 0.75 2.27; C12 -2.56 1.50 2.44; H13 -3.46 2.02 1.40; C14 -2.39 2.86 3.12; H15 -3.35 3.38 3.18; H16 -1.72 3.53 2.54; H17 -1.98 2.73 4.13; C18 -3.66 0.69 3.13; H19 -3.34 0.41 4.15; H20 -3.92 -0.22 2.56; H21 -4.58 1.29 3.20; C22 0.01 1.44 2.18; H23 0.07 2.48 2.49; C24 1.26 0.68 2.21; H25 2.19 1.23 2.40; C26 -0.26 1.00 5.84; H27 -0.77 1.96 5.92; C28 -0.99 -0.23 5.85; H29 -2.08 -0.25 5.93; C30 -0.19 -1.40 5.60; H31 -0.73 -2.33 5.40; C32 1.14 -1.56 6.31; H33 0.97 -1.91 7.34; H34 1.71 -2.37 5.81; C35 1.94 -0.24 6.29; H36 2.90 -0.37 5.78; H37 2.18 0.08 7.32; C38 1.14 0.85 5.59; H39 1.70 1.77 5.38; Ru(s) 1.47 -0.85 -0.03; Ru(s) -1.27 -0.87 -0.04; Ru(s) -2.61 1.51 0.02; Ru(s) 0.13 1.54 -0.05; H(l) -0.47 5.63 2.55"}}, "notes": ["In RPBE the reactant lies above the free molecule at this structure, so barriers and rates from that state mean little there."], "doubts": ["The barrier to getting through the layer from the gas has no estimate here, and may be what limits this step."], "run_times": ["a search for a fragment's layers with the learned potential PET-MAD (244 atoms): 3,726 s on 16 vCPUs (AMD EPYC).", "anneals by molecular dynamics, and relaxations with a learned potential, and not DFT (124 atoms): 136 s on one shared H100.", "relaxations with a learned potential, and not DFT (124 atoms): 2 s on one shared H100.", "rev-vdW-DF2 relaxation of a slab in our DFT code, 5 runs (124 atoms): 252 to 509 s each on 16 vCPUs (AMD EPYC).", "a run of our DFT code that needed more memory (124 atoms): 637 s on 16 vCPUs (AMD EPYC).", "rev-vdW-DF2 single point on a slab in our DFT code, with a search for lower electronic states (124 atoms): 344 s on 32 vCPUs (AMD EPYC).", "a search for a fragment's poses with the learned potential PET-MAD (139 atoms): 688 s on 16 vCPUs (AMD EPYC).", "a search for a step's saddles with the learned potential PET-MAD, 2 runs (139 to 163 atoms): 743 to 1,667 s each on 16 vCPUs (AMD EPYC).", "a search for a fragment's poses among spectators with the learned potential PET-MAD (163 atoms): 530 s on 16 vCPUs (AMD EPYC).", "rev-vdW-DF2 search for a saddle and its ends in our DFT code, with the learned potential PET-MAD choosing the steps (163 atoms): 2,111 s on 16 vCPUs (AMD EPYC).", "rev-vdW-DF2 single point on a slab in our DFT code, with a search for lower electronic states, 3 runs (124 to 163 atoms): 166 to 1,091 s each on 16 vCPUs (AMD EPYC, Intel Xeon).", "r²SCAN+rVV10 single point on a slab in our DFT code, with a search for lower electronic states, 2 runs (124 to 163 atoms): 475 to 1,066 s each on 16 vCPUs (AMD EPYC, Intel Xeon).", "optB88-vdW single point on a slab in our DFT code, with a search for lower electronic states, 2 runs (124 to 163 atoms): 168 to 214 s each on 16 vCPUs (AMD EPYC).", "RPBE single point on a slab in our DFT code, with a search for lower electronic states, 2 runs (124 to 163 atoms): 121 to 146 s each on 16 vCPUs (AMD EPYC, Intel Xeon).", "rev-vdW-DF2 force constants of an adsorbate by finite differences in our DFT code, 7 runs (163 atoms): 1,240 to 4,711 s each on 16 vCPUs (AMD EPYC, Intel Xeon)."]}